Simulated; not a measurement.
{"formula": "Tl3V5O14", "space_group": "P31m", "property": "a calculation that gave no result", "of": {"calculation": "a switching path"}, "method": {"name": "a switching path, for the crystal as relaxed in r²SCAN", "program": "The DFT code for the ground state"}, "notes": ["The remaining notes are on the crystal's structure and ground state.", "In our tests on thirteen oxides of pentavalent V, the gap in r²SCAN was from 13% narrower than the measured one to 30% wider, and more often wider."], "structure": {"cell": {"a": 8.685, "c": 5.183}, "sites": [["Tl", "3c", 0.3889, 0, 0], ["V", "2b", "1/3", "2/3", 0.4713], ["V", "3c", 0.7719, 0, 0.4792], ["O", "2b", "1/3", "2/3", 0.7857], ["O", "3c", 0.1676, 0, 0.409], ["O", "3c", 0.7539, 0, 0.7856], ["O", "6d", 0.1688, 0.7072, 0.3558]], "relaxed_in": "r²SCAN", "starting_structure": "a measured one from the Crystallography Open Database"}, "ground_state": {"method": "r²SCAN", "program": "dft", "energy_above_hull_meV_per_atom": 0, "magnetic_order": "none"}, "notes_on_the_results": {"notes": ["The polarisation would be the change from a reference, a non-polar structure halfway to the reversed crystal, and each near one that DFT was given couldn't be relaxed, or changed too far as it relaxed. The search went on to far references, which take a large shear, or a shift of over 1.2 Å for some atom or 0.56 Å as a root mean square. Their paths' values are printed only for comparison, since a real crystal may well not switch by so long a route. A far one, in space group P-1, lies 84.6 meV per atom above the crystal. Its unrelaxed path's barrier is 879 meV per atom, and it carries 4.0 μC/cm². A far one, in space group C2/m, lies 260 meV per atom above the crystal. It gives no polarisation, since it has no gap, or one under 0.15 eV, in r²SCAN (whose gaps are usually too narrow). Of six far references that were found, DFT was given only the two that a learned potential, PET-OMat, chose after relaxing each itself. No value here is the potential's."]}, "run_times": {"this_calculation": ["r²SCAN relaxation (22 atoms, 45 k-points, 12 steps): 83 s on 4 vCPUs (Intel Xeon).", "r²SCAN relaxation, 6 runs (22 atoms): from 12 s (36 k-points, 2 steps) to 55 s (36 k-points, 21 steps) on 16 vCPUs, summing to 2.7 min.", "r²SCAN single point (22 atoms, 160 k-points): 34 s on 4 vCPUs (Intel Xeon).", "r²SCAN single point (22 atoms, 288 k-points): 29 s on 16 vCPUs (Intel Xeon).", "The learned potential PET-OMat, screening of polarisation-switching paths (22 atoms, 6 paths): 53 s on 4 vCPUs (AMD EPYC).", "r²SCAN single point with band energies, 2 runs (22 atoms, 36 k-points): 13 s (bands at 30 k-points) and 28 s (bands at 114 k-points) on 16 vCPUs (Intel Xeon).", "r²SCAN single point with Berry-phase polarisation, 10 runs (22 atoms, 96 k-points): 16 to 46 s each on 16 vCPUs, summing to 4.5 min.", "r²SCAN single point with Berry-phase polarisation (22 atoms, 96 k-points): 22 s on 4 vCPUs (Intel Xeon).", "Together these used 2.4 vCPU-hours."]}}